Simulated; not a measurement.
{"formula": "Ti2MnCoRh2Ga2", "space_group": "P-4m2", "property": "Bader charges", "method": {"name": "r²SCAN, with Bader's analysis of the density", "program": "our DFT code", "known_error": "In our tests on over 100 crystals, our DFT code's and VASP's mean charges of an element differed by 0.01 e in the median, and by about 0.3 e at most, in perchlorates, where our DFT code's match a calculation with all the electrons."}, "notes": ["A Bader charge is not an oxidation state: in a salt it's usually smaller, and in an alloy it also counts how the atoms share the space.", "Our own script averages the atoms' charges, and gives any maximum of the density on a bond between two like atoms of a non-metal or metalloid to those atoms.", "Electrons between the atoms, as in an electride, count as an atom's unless the density has a maximum there.", "The remaining notes are on the crystal's structure and ground state.", "r²SCAN puts the magnetic metals Cr, Fe and Co too low in energy beside many of their compounds, so one that has been made can seem unstable, most of all where that element is among its competing phases.", "r²SCAN can give a metal moments that are too large, or that the real one lacks, and can choose the wrong order."], "values": {"mean_charges_e": {"Ti": 1.38, "Mn": 0.2, "Co": -0.31, "Rh": -1.34, "Ga": 0.02}, "mean_basin_volumes_Å3": {"Ti": 9.6, "Mn": 12.9, "Co": 13.2, "Rh": 19.1, "Ga": 13.4}}, "structure": {"cell": {"a": 4.247, "c": 6.115}, "sites": [["Ti", "2g", 0, 0.5, 0.2591], ["Mn", "1a", 0, 0, 0], ["Co", "1c", 0.5, 0.5, 0.5], ["Rh", "1b", 0.5, 0.5, 0], ["Rh", "1d", 0, 0, 0.5], ["Ga", "2g", 0, 0.5, 0.7431]], "relaxed_in": "r²SCAN", "starting_structure": "a calculated one from the Open Quantum Materials Database"}, "ground_state": {"method": "r²SCAN", "program": "our DFT code", "energy_above_hull_meV_per_atom": 18, "magnetic_order": "ferrimagnetic"}, "run_times": {"this_property": ["Our DFT code, r²SCAN single point with Bader charges (8 atoms, 768 k-points, spin-polarised): 1.9 min on 4 vCPUs (AMD EPYC)."]}}